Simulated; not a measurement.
{"formula": "Sr(N3)2", "space_group": "Fddd", "property": "relaxed structure and ground state", "method": {"name": "r²SCANh", "program": "dft", "in_general": "The crystal is relaxed with density functional theory in a plane-wave PAW code, using r²SCANh, a hybrid of r²SCAN with a tenth of exact exchange, with spin. DFT starts from a learned potential's guess (PET-MAD or PET-OMat) where that lies near the starting structure, and from the starting structure too where the guess goes far. A few collinear magnetic orders are tried wherever a moment survives, and the relaxation keeps the starting symmetry unless such an order lowers it. All this is at 0 K, for perfectly ordered crystals, without zero-point energy, spin–orbit coupling, a Hubbard U or long-range dispersion forces. Here r²SCAN relaxes each crystal first and searches its magnetic orders. r²SCANh then relaxes it again on a coarser k-mesh, and its energy is corrected to the usual mesh by the change that r²SCAN shows between the two. That leaves an error of about 2 meV per atom in an insulator, and up to 20 in a metal. Where both functionals give a crystal no moments and a gap of over 0.15 eV, and r²SCAN shows that the coarser mesh displaces its structure, that is corrected in the same way."}, "values": {"volume_Å3_per_atom": 14.87, "density_g_per_cm3": 2.74, "formation_energy_eV_per_atom": -0.196, "band_gap_eV": 4.88, "least_direct_gap_eV": 4.93, "magnetic_order": "none"}, "structure": {"origin_choice": 2, "cell": {"a": 6.094, "b": 11.568, "c": 11.812}, "sites": [["Sr", "8a", 0.125, 0.125, 0.125], ["N", "16g", 0.125, 0.125, 0.5003], ["N", "32h", 0.0195, 0.309, 0.9985]], "relaxed_in": "r²SCANh", "starting_structure": "a measured one from the Crystallography Open Database", "before_relaxation": {"space_group": "Fddd", "origin_choice": 2, "cell": {"a": 6.12, "b": 11.546, "c": 11.826}, "sites": [["Sr", "8a", 0.125, 0.125, 0.125], ["N", "16g", 0.125, 0.125, 0.4996], ["N", "32h", 0.0222, 0.3099, 0.9991]]}}, "measured": ["Measured at an unlisted temperature: a = 6.120 Å, b = 11.546 Å and c = 11.826 Å (Reckeweg and Simon, Zeitschrift für Naturforschung B 58, 1097, 2003; COD 7222771). The relaxed volume is 0.3% smaller. In the measured cell, the relaxed fractional coordinates put every atom within 0.03 Å of its measured place."], "notes_on_the_results": {"notes": ["Relaxed Sr(N₃)₂: space group Fddd, 14 atoms in the primitive cell, 14.87 Å³ per atom, 2.74 g/cm³", "Neighbours: Sr has 8 N (4 at 2.68 and 4 at 2.72 Å) [SrN₈ square antiprism; 4 more N at 3.38 Å]. N1 has 2 N at 1.17 Å (179° apart). N2 has 1 N at 1.17 Å and 2 Sr at 2.68 and 2.72 Å.", "Formation energy: −0.196 eV per atom, from fcc Sr (space group Fm-3m, ferromagnetic in the lowest state that our search found in r²SCANh, unlike the real metal; the moments lower it by about 15 meV per atom) and N₂ molecules.", "Magnetism: no moments.", "r²SCAN had relaxed the crystal to 14.91 Å³ per atom.", "Band gap (r²SCANh): 4.88 eV, indirect, from the zone-boundary point k = (0.5, 0.5, 0.5) to Γ. The least direct gap is 4.93 eV, at Γ. On this structure r²SCAN's gap is 4.16 eV, and its least direct gap is 4.20 eV. Here k is in the reciprocal axes of the conventional cell."]}, "run_times": {"this_calculation": ["r²SCAN single point, 4 runs (14 atoms): from 8 s to 22 s (both of those: 6×6×6 k-mesh) on 4 vCPUs (AMD EPYC), summing to 49 s.", "r²SCAN relaxation (14 atoms, 45 k-points, 6 steps): 31 s on 4 vCPUs (AMD EPYC).", "r²SCANh relaxation (14 atoms, 3×3×3 k-mesh, 5 steps): 20 s on 16 vCPUs (Intel Xeon).", "r²SCAN single point with band energies, 2 runs (14 atoms, 45 k-points): 4 s (bands at 11 k-points) and 16 s (bands at 57 k-points) on 4 vCPUs (AMD EPYC).", "r²SCANh single point with band energies (14 atoms, 3×3×3 k-mesh, bands at 3 k-points): 8 s on 16 vCPUs (AMD EPYC).", "Together these used 14 vCPU-minutes."]}}